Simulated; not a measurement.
{"formula": "La3Mg2Sb3O14", "space_group": "R-3m", "property": "Seebeck coefficient against doping and temperature", "of": {"carriers": "electrons"}, "method": {"name": "Boltzmann equation at a constant relaxation time, on HSE06's bands with spin–orbit coupling, as our own script fitted them to its levels and r²SCAN's", "program": "The DFT code and BoltzTraP2 26.3.1", "known_error": "In our only tests with gaps over 1 eV in r²SCAN, on three oxides and TiCoSb, whose gaps reach 2.2 eV, it fell short of all 14 measured coefficients, typically by a third."}, "notes": ["BoltzTraP2 interpolated the bands from 70 k-points that symmetry leaves distinct, and misses further points near the edges by about 3 meV.", "Each mass is that of one parabolic band with as many electrons and the same conductivity or Seebeck coefficient.", "The values without an axis are for grains of all orientations side by side.", "While one sign of carrier conducts, the coefficient depends on how the relaxation time changes with energy, and not on its length. The second set of values has scattering in proportion to the density of states, which in doped crystals missed measurements by more, nearly always falling short, and sometimes had the wrong sign.", "The highest power factor is sought among the dopings of 10¹⁷ to 10²¹ per cm³ that give the coefficient the carriers' own sign, and leave the Fermi level within 0.5 eV of the gap.", "Doping only moves the Fermi level in the static crystal's bands, which is crude at 10²¹ per cm³. Phonon drag and polarons are left out, and whether the crystal can be so doped or so heated isn't calculated.", "The remaining notes are on the crystal's structure and ground state.", "The gap in r²SCAN is typically 20 to 30% too narrow, by our tests."], "caution": "Some of these results are doubtful; see the notes after them.", "values": {"net_doping_per_cm3": [1e+18, 1e+19, 1e+20, 1e+21], "seebeck_coefficient_microvolt_per_K": {"300 K": [-377, -190, -57, null], "600 K": [-468, -274, -107, null], "900 K": [-522, -326, -147, null]}, "seebeck_coefficient_with_scattering_by_density_of_states_microvolt_per_K": {"300 K": [-327, -147, -34, null], "600 K": [-417, -225, -69, null], "900 K": [-469, -274, -101, null]}, "seebeck_coefficient_by_axis_microvolt_per_K": {"a": {"300 K": [-378, -190, -58, null], "600 K": [-469, -275, -108, null], "900 K": [-524, -328, -149, null]}, "c": {"300 K": [-377, -189, -56, null], "600 K": [-466, -272, -105, null], "900 K": [-519, -323, -143, null]}}, "conductivity_over_relaxation_time_1e18_per_ohm_m_s": {"300 K": [0.068, 0.67, 6.2, null], "600 K": [0.065, 0.65, 6.1, null], "900 K": [0.062, 0.62, 5.9, null]}, "conductivity_over_relaxation_time_by_axis_1e18_per_ohm_m_s": {"a": {"300 K": [0.069, 0.68, 6.4, null], "600 K": [0.066, 0.66, 6.3, null], "900 K": [0.064, 0.64, 6.1, null]}, "c": {"300 K": [0.066, 0.65, 5.9, null], "600 K": [0.062, 0.62, 5.7, null], "900 K": [0.059, 0.59, 5.5, null]}}, "fermi_level_above_the_conduction_band_bottom_eV": {"300 K": [-0.05, 0.02, 0.18, null], "600 K": [-0.15, -0.02, 0.17, null], "900 K": [-0.28, -0.09, 0.15, null]}, "conductivity_mass_in_electron_masses": {"300 K": [0.42, 0.42, 0.45, null], "600 K": [0.43, 0.44, 0.46, null], "900 K": [0.45, 0.46, 0.48, null]}, "seebeck_mass_in_electron_masses": {"300 K": [0.4, 0.41, 0.42, null], "600 K": [0.41, 0.41, 0.42, null], "900 K": [0.42, 0.42, 0.43, null]}, "highest_power_factor_over_relaxation_time_1e10_W_per_m_K2_s": {"300 K": 2.6, "600 K": 7.2, "900 K": 13}, "doping_at_that_power_factor_per_cm3": {"300 K": 2e+19, "600 K": 6e+19, "900 K": 1e+20}, "seebeck_coefficient_at_that_power_factor_microvolt_per_K": {"300 K": -130, "600 K": -135, "900 K": -137}, "gap_of_these_bands_eV": 4.57}, "structure": {"cell": {"a": 7.497, "c": 17.744}, "sites": [["La", "9d", 0.5, 0, 0.5], ["Mg", "3a", 0, 0, 0], ["Mg", "3b", 0, 0, 0.5], ["Sb", "9e", 0.5, 0, 0], ["O", "6c", 0, 0, 0.111], ["O", "18h", 0.1327, 0.8673, 0.687], ["O", "18h", 0.1422, 0.8578, 0.4413]], "relaxed_in": "r²SCAN", "starting_structure": "a calculated one from the Open Quantum Materials Database"}, "ground_state": {"method": "r²SCAN", "program": "dft", "energy_above_hull_meV_per_atom": 7, "magnetic_order": "none"}, "notes_on_the_results": {"notes": ["The bands are r²SCAN's, corrected by a fit to HSE06's own levels at 34 k-points. Near the edges the fit misses a point that is left out of it by about 6 meV, on average.", "The bands have a gap of 4.57 eV, against a gap of 3.60 eV in r²SCAN with spin–orbit coupling. HSE06 places f bands only roughly, so these results would be unreliable if the narrow f bands of La lay near a band edge, which this calculation doesn't tell.", "Within 0.3 eV of their bottom, the conduction bands have minima at Γ (one valley).", "A null Seebeck coefficient at one doping is where the Fermi level would lie over 0.5 eV beyond the gap, which wasn't calculated.", "The remaining notes are on the crystal's structure and ground state.", "The crystal lies 7 meV per atom above another structure of this formula, one from our own calculations in space group Cm."]}, "run_times": {"this_property": ["r²SCAN+SOC single point with band energies, 5 runs (22 atoms, 50 k-points): from 11 s (bands at 19 k-points) to 42 s (bands at 60 k-points) on 16 vCPUs, summing to 95 s.", "Gaussian-process model of a hybrid's correction to the bands, 3 runs: 1 to 2 s each on 4 vCPUs (AMD EPYC), summing to 5 s.", "HSE06+SOC single point with band energies, 3 runs (22 atoms, 16 k-points, light settings): from 1.9 min (bands at 9 k-points) to 3.9 min (bands at 12 k-points) on 32 vCPUs (Intel Xeon), summing to 8.4 min.", "BoltzTraP2, band interpolation and Boltzmann transport (22 atoms, 19 bands, 70 irreducible k-points): 7 s on 4 vCPUs (AMD EPYC).", "BoltzTraP2, band interpolation and search for valleys (22 atoms, 19 bands, 70 irreducible k-points): 3 s on 4 vCPUs (AMD EPYC).", "Together these used 4.9 vCPU-hours."]}}